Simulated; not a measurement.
{"what": "the O 1s, S 2p and Si 2p XPS lines at a defect", "defect": "a dangling bond on O, backed by one Si", "place": "0.5 Å into the amorphous SiO₂ from interface 1, monolayer MoS₂ under amorphous SiO₂", "stack": "amorphous SiO₂ on monolayer MoS₂", "series": ["XPS lines: the dangling bonds of one stack, in a stack of amorphous SiO₂ on monolayer MoS₂"], "model": "The clean cell has 183 atoms and is 12.7 × 11.0 Å in the plane. It repeats 6 Å of monolayer MoS₂ and 16 Å of amorphous SiO₂, with no vacuum. The periodic stack alternates unstrained monolayer MoS₂ with amorphous SiO₂, whose outermost O atoms are 14 Å apart, across van der Waals gaps. The oxide's faces have 2.9 hydroxyl groups per nm². The oxide was melted and quenched alone, between flat walls, on the learned potential NEP89, and then annealed on the learned potential PET-MAD, while a restraint kept the film from polarising along the normal. This one was chosen from 8 that r²SCAN+rVV10 relaxed, by their energies, gaps, built-in fields and odd coordinations. r²SCAN+rVV10 aged it by keeping whichever of 84 local disturbances lowered it, and relaxed its atoms and its period. It is one model of many possible local structures.", "method": "XPS binding energies by ΔSCF in VASP 6.6.1, with plane waves to 420 eV and PAW potentials, in the screened hybrid HSE06, the meta-GGA r²SCAN and the GGA PBEsol, each self-consistent. A binding energy is the total energy with one core electron taken from one atom, less the ground state's, with the atoms held. The valence electrons relax about the hole. The hole is spherical and has no spin, and the other core electrons are frozen, so there are no multiplets, spin–orbit splittings, satellites or widths. The structures were relaxed beforehand in our DFT code's HSE06 with D3(BJ). The runs have the one k-point (¼, ¼, ¼). The electron leaves the cell, and the hole's periodic images are removed by this study's own solution of Komsa and Pasquarello's model, with the layers' calculated optical permittivities. That leaves a lone hole at its nearest interface, with the thick layer on each side going on for ever, and with any layer of under 8.5 Å between them as it is. No layer has free carriers. That model has 1.6 Å of vacuum on each side of the monolayer, which best fitted the calculated potential about holes in such stacks. The defect has the lowest form that a search found near its site, from starts that were built by rule or proposed by learned potentials. It's named as it was built, and its bonds show what it became. Only a few of the added and near atoms have a hole. Most near ones were picked for a bond to an added atom or for the largest change of their potential in our DFT code, so they aren't typical. Each charge has the spin that a search for lower electronic states found in our DFT code, and keeps it with the hole. Of the charges that stayed at the defect, those given are up to three that HSE06 has lowest as the Fermi level crosses the gap of monolayer MoS₂, with the one at its top, and the neutral one of a bare O vacancy. None under −4 was tried, and those over +4 only for some impurities and added protons. The defect's own images are removed by that model too, with static permittivities, and its cell is lined up with the clean stack at the far atoms. The PAW files are H, Mo_sv, O, S_GW and Si_GW. VASP's warning from BRMIX comes once, as a charged cell's run starts from neutral atoms' densities, and is harmless there. Where mixing didn't settle, a run went on by direct minimisation, and any error from FEXCP is that first try's.", "known_errors": "Against measurements, this study's HSE06 values (r²SCAN's at metals) were off on average by 0.32 eV (28.4%) in 55 shifts of atoms at interfaces or defects (with the right sign in 50 of the 51 of 0.3 eV or more), 0.33 eV (12.1%) in 16 shifts between layers (with the right sign in 16 of the 16 of 0.3 eV or more) and 0.42 eV (42% of a typical shift of 1 eV) in 38 lines counted from another element's or from a metal's Fermi level. Our marks are 25% with nine right signs in ten for each of the first two groups, and 0.5 eV for the third. By those, the first misses. Without GeO₂'s values, whose miss led us to change Ge's PAW file, the first group was 0.29 eV (26.6%) off, and the first misses. 49 more measured values have no calculated one. A measured peak's assignment to a bonding is itself often inferred, and some were measured on another shell, as Ga's and Ge's 3d. Of the shifts in the first two groups, O's 12 were 0.50 eV (32.1%) off; Si's 36 were 0.20 eV (10.8%) off. As a test of the frozen core, HSE06's shifts between gas molecules were set against all-electron ΔSCF in PySCF: O 1s was, on average over 15 shifts, 0.02 eV (1%) off; S 2p was, on average over 2 shifts, 0.52 eV (7%) too large; Si 2p was, on average over 5 shifts, 0.26 eV (12%) too large. In r²SCAN, a cell of twice the area moved six shifts in three clean stacks by up to 0.04 eV (4% of a shift of 1 eV), and a 4 × 4 mesh of k-points by up to 0.01. A shift between two layers includes this model's interface dipole. Its error can only be judged from the band offsets, which have the functional's own error too. In our DFT code's HSE06 its barrier for holes from MoS₂ into amorphous SiO₂, as a mean over its interfaces, is 1.17 eV (30%) under one laboratory's measurement. Over this study's defects the size checks average 0.02, 0.03 and 0.07 eV at charges 0, ±1 and ±2 (about 9, 3 and 6% of the initial-state changes), though far-reaching forms have none. At ±3 and ±4, where few have one, the correction for the defect's images averages 0.4 eV (25%). No higher charge has one, so those are the least sure. ", "notes": ["With the defect in charge +1, the whole sheet has slid along the film, as only so small a cell allows; the O has bonded to an atom of the sheet, so it's no dangling bond there; S39 lies 1.4 Å from its own site in the clean stack."], "conventions": "A shift is positive where the binding energy is higher, and counts from a layer's mean line in the clean stack: O 1s and Si 2p from that of the amorphous SiO₂ and S 2p from that of the monolayer MoS₂. A mean line is that of the layer's regular inner atoms, with their mean initial state and the mean screening of up to three of them. A shift's initial-state part is that of the core's Kohn–Sham level in the ground state, and its final-state part is the rest, which comes from how the hole is screened. Each binding energy is calculated as a difference from the same line in a gas, and put on an absolute scale by the measured O 1s at 539.9 eV in H₂O (as given in Huang, J. Chem. Theory Comput., 20, 7990, 2024), S 2p₃/₂ at 170.2 eV in H₂S (as given in Jolly, Lawrence Berkeley Laboratory report LBL-2565, 1974) and Si 2p at 107.3 eV in SiH₄ (as given in Ozaki, arXiv:1607.05544, 2016). A shift uses no measured value. The valence edge of monolayer MoS₂ is the lone sheet's, at the layer's middle in the clean stack, in each functional's own bands, and a crystal's includes spin–orbit coupling. Its distance from this cell's last filled level is our DFT code's, with r²SCAN's for PBEsol. A measurement from the Fermi level is higher by that level's height over the edge. An IAO charge is an atom's charge in our DFT code's intrinsic atomic orbitals, in HSE06, without the hole. Atoms keep their numbers in the clean stack. A depth counts from the plane that divides two layers, which an interface's own atoms can lie on either side of. Interface 1 is monolayer MoS₂ under amorphous SiO₂. Interface 2 is monolayer MoS₂ over amorphous SiO₂. Added atoms follow the last. A change is an atom's binding energy with the defect, less its own in the clean stack. Places in Å count from the defect's centre, with z across the layers. A size check is what a cell of twice the area, relaxed again, would add to a line's initial-state part, going by the potential at that atom in our DFT code's HSE06. The values don't include it.", "mean_lines_of_the_clean_stack": [{"line": "S 2p", "layer": "monolayer MoS₂", "inner_atoms": 32, "of_which_a_hole_counts_in_the_mean": 1, "shift_eV": "the zero", "S 2p₃/₂ binding energy from the valence edge of monolayer MoS₂, eV": {"HSE06": 160.83, "r²SCAN": 161.06, "PBEsol": 161.36}, "standard_deviation_of_their_initial_state_shifts_in_PBEsol_eV": 0.04, "slope_of_the_layer's_initial_state_shifts_along_z_in_PBEsol_eV_per_nm": -0.01, "part of the line that is screening by the other layers, in the continuum model, eV": 0.22}, {"line": "Si 2p", "layer": "amorphous SiO₂", "inner_atoms": 35, "of_which_a_hole_counts_in_the_mean": 3, "shift_eV": "the zero", "Si 2p binding energy from the valence edge of monolayer MoS₂, eV": {"HSE06": 102.32, "r²SCAN": 102.6, "PBEsol": 102.5}, "standard_deviation_of_their_initial_state_shifts_in_PBEsol_eV": 0.13, "slope_of_the_layer's_initial_state_shifts_along_z_in_PBEsol_eV_per_nm": 0.07, "part of the line that is screening by the other layers, in the continuum model, eV": -0.06}, {"line": "O 1s", "layer": "amorphous SiO₂", "inner_atoms": 69, "of_which_a_hole_counts_in_the_mean": 3, "shift_eV": "the zero", "O 1s binding energy from the valence edge of monolayer MoS₂, eV": {"HSE06": 531.35, "r²SCAN": 531.7, "PBEsol": 531.82}, "standard_deviation_of_their_initial_state_shifts_in_PBEsol_eV": 0.13, "slope_of_the_layer's_initial_state_shifts_along_z_in_PBEsol_eV_per_nm": 0.07, "part of the line that is screening by the other layers, in the continuum model, eV": -0.06}], "the_same_atoms_in_the_clean_stack": [{"atom": "O94", "place": "1.1 Å into the amorphous SiO₂ from interface 1", "bonds_angstrom": {"H176": 0.961, "Si84": 1.609}, "bond_angles_degrees": [118], "iao_charge": -0.86, "O 1s shift, eV": {"HSE06": -0.46, "r²SCAN": -0.46, "PBEsol": -0.46}, "parts_of_PBEsol's_shift_eV": {"initial_state": -0.31, "final_state": -0.15}}, {"atom": "S39", "place": "1.6 Å into the monolayer MoS₂ from interface 1", "bonds_angstrom": {"Mo38": 2.381, "Mo45": 2.382, "Mo17": 2.391}, "bond_angles_degrees": [84, 84, 84], "iao_charge": -0.22, "S 2p shift, eV": {"HSE06": 0.15, "r²SCAN": 0.15, "PBEsol": 0.15}, "parts_of_PBEsol's_shift_eV": {"initial_state": 0.11, "final_state": 0.04}}, {"atom": "Si84", "place": "2.3 Å into the amorphous SiO₂ from interface 1", "bonds_angstrom": {"O94": 1.609, "O118": 1.611, "O137": 1.613, "O127": 1.621}, "iao_charge": 1.85, "Si 2p shift, eV": {"HSE06": -0.51, "r²SCAN": -0.5, "PBEsol": -0.46}, "parts_of_PBEsol's_shift_eV": {"initial_state": -0.32, "final_state": -0.14}}], "with_the_defect": [{"charge": "+1", "net_spin_moment_mu_B": 0, "Fermi levels at which our DFT code's HSE06 has it lowest of the charges that stayed at the defect, in eV over the valence edge of monolayer MoS₂ where that layer comes nearest, in a gap of 2.12 eV": [0.0, 1.01], "place": "0.3 Å into the amorphous SiO₂ from interface 1", "new_bonds_angstrom": {"S39–O94": 1.57}, "atoms_with_a_hole": [{"atom": "O94", "which": "0.0 Å from the defect's centre", "place": "0.3 Å into the amorphous SiO₂ from interface 1", "bonds_angstrom": {"S39": 1.573, "Si84": 1.685}, "bond_angles_degrees": [148], "iao_charge": -0.8, "O 1s shift, eV": {"HSE06": 0.76, "r²SCAN": 0.73, "PBEsol": 0.7}, "parts_of_PBEsol's_shift_eV": {"initial_state": 2.34, "final_state": -1.64}, "change_eV": {"HSE06": 1.22, "r²SCAN": 1.19, "PBEsol": 1.16}, "parts_of_PBEsol's_change_eV": {"initial_state": 2.65, "final_state": -1.49}}, {"atom": "S39", "which": "1.6 Å from the defect's centre", "place": "1.2 Å into the monolayer MoS₂ from interface 1", "bonds_angstrom": {"O94": 1.573, "Mo38": 2.361, "Mo45": 2.371, "Mo17": 2.379}, "iao_charge": 0.56, "S 2p shift, eV": {"HSE06": 3.48, "r²SCAN": 3.35, "PBEsol": 3.14}, "parts_of_PBEsol's_shift_eV": {"initial_state": 2.99, "final_state": 0.15}, "change_eV": {"HSE06": 3.33, "r²SCAN": 3.21, "PBEsol": 2.99}, "parts_of_PBEsol's_change_eV": {"initial_state": 2.88, "final_state": 0.11}}, {"atom": "Si84", "which": "1.7 Å from the defect's centre", "place": "1.8 Å into the amorphous SiO₂ from interface 1", "bonds_angstrom": {"O127": 1.596, "O118": 1.598, "O137": 1.6, "O94": 1.685}, "iao_charge": 1.84, "Si 2p shift, eV": {"HSE06": 0.65, "r²SCAN": 0.64, "PBEsol": 0.62}, "parts_of_PBEsol's_shift_eV": {"initial_state": 1.17, "final_state": -0.55}, "change_eV": {"HSE06": 1.16, "r²SCAN": 1.14, "PBEsol": 1.08}, "parts_of_PBEsol's_change_eV": {"initial_state": 1.49, "final_state": -0.41}}], "near_atoms_angstrom": {"O94": [0.0, 0.0, 0.0], "S39": [0.16, 0.12, -1.56], "Si84": [0.68, 0.25, 1.52], "O137": [0.33, 1.76, 1.92], "O127": [2.23, -0.08, 1.42], "O118": [-0.01, -0.77, 2.54], "S24": [-1.45, -2.63, -1.49], "S27": [-3.06, 0.16, -1.51], "Mo38": [-1.46, -0.79, -3.01], "S36": [1.78, -2.63, -1.5], "S7": [-1.46, 2.92, -1.49], "Mo45": [1.79, -0.79, -3.01], "Mo17": [0.16, 2.02, -2.99], "S46": [3.39, 0.17, -1.54], "S18": [1.79, 2.92, -1.5], "Si67": [-0.34, 2.89, 2.86], "Si87": [3.42, -0.9, 2.18]}, "PBEsol's initial-state changes of the near atoms' lines, with no hole, eV": {"O94 1s": 2.65, "S39 2p": 2.88, "Si84 2p": 1.49, "O137 1s": 0.88, "O127 1s": 0.86, "O118 1s": 1.02, "S24 2p": 0.49, "S27 2p": 0.49, "Mo38 3d": 0.49, "S36 2p": 0.51, "S7 2p": 0.53, "Mo45 3d": 0.52, "Mo17 3d": 0.53, "S46 2p": 0.48, "S18 2p": 0.53, "Si67 2p": 0.57, "Si87 2p": 0.53}}, {"charge": "−1", "net_spin_moment_mu_B": 0, "Fermi levels at which our DFT code's HSE06 has it lowest of the charges that stayed at the defect, in eV over the valence edge of monolayer MoS₂ where that layer comes nearest, in a gap of 2.12 eV": [1.02, 2.12], "place": "0.7 Å into the amorphous SiO₂ from interface 1", "atoms_with_a_hole": [{"atom": "O94", "which": "0.0 Å from the defect's centre", "place": "0.7 Å into the amorphous SiO₂ from interface 1", "bonds_angstrom": {"Si84": 1.537}, "iao_charge": -1.05, "O 1s shift, eV": {"HSE06": -5.29, "r²SCAN": -5.22, "PBEsol": -4.93}, "parts_of_PBEsol's_shift_eV": {"initial_state": -3.57, "final_state": -1.36}, "change_eV": {"HSE06": -4.83, "r²SCAN": -4.75, "PBEsol": -4.47}, "parts_of_PBEsol's_change_eV": {"initial_state": -3.25, "final_state": -1.22}, "size_check_eV": -0.07}, {"atom": "S39", "which": "2.8 Å from the defect's centre", "place": "1.5 Å into the monolayer MoS₂ from interface 1", "bonds_angstrom": {"Mo38": 2.386, "Mo17": 2.389, "Mo45": 2.394}, "bond_angles_degrees": [83, 83, 83], "iao_charge": -0.09, "S 2p shift, eV": {"HSE06": -0.47, "r²SCAN": -0.48, "PBEsol": -0.46}, "parts_of_PBEsol's_shift_eV": {"initial_state": -0.45, "final_state": -0.01}, "change_eV": {"HSE06": -0.62, "r²SCAN": -0.63, "PBEsol": -0.61}, "parts_of_PBEsol's_change_eV": {"initial_state": -0.57, "final_state": -0.04}, "size_check_eV": -0.06}, {"atom": "Si84", "which": "1.5 Å from the defect's centre", "place": "2.0 Å into the amorphous SiO₂ from interface 1", "bonds_angstrom": {"O94": 1.537, "O118": 1.656, "O127": 1.659, "O137": 1.668}, "iao_charge": 1.75, "Si 2p shift, eV": {"HSE06": -2.87, "r²SCAN": -2.8, "PBEsol": -2.66}, "parts_of_PBEsol's_shift_eV": {"initial_state": -2.22, "final_state": -0.44}, "change_eV": {"HSE06": -2.35, "r²SCAN": -2.3, "PBEsol": -2.2}, "parts_of_PBEsol's_change_eV": {"initial_state": -1.9, "final_state": -0.3}, "size_check_eV": -0.07}], "near_atoms_angstrom": {"O94": [0.0, 0.0, 0.0], "Si84": [0.84, 0.22, 1.27], "O118": [0.51, -0.8, 2.53], "O137": [0.69, 1.73, 1.96], "S7": [-0.64, 1.43, -2.21], "O127": [2.48, -0.01, 1.11], "S39": [0.96, -1.33, -2.21], "S27": [-2.23, -1.32, -2.2], "S18": [2.52, 1.41, -2.22], "Mo17": [0.93, 0.5, -3.75], "Si67": [-0.04, 2.94, 2.67], "Si50": [-0.11, -0.88, 3.97], "O106": [-1.51, 3.27, 2.03], "Si87": [3.68, -0.75, 1.84], "Mo6": [-2.23, 0.51, -3.73], "Mo38": [-0.63, -2.25, -3.73], "O117": [-1.13, 0.33, 4.31]}, "PBEsol's initial-state changes of the near atoms' lines, with no hole, eV": {"O94 1s": -3.25, "Si84 2p": -1.9, "O118 1s": -1.14, "O137 1s": -1.17, "S7 2p": -0.44, "O127 1s": -1.19, "S39 2p": -0.57, "S27 2p": -0.43, "S18 2p": -0.39, "Mo17 3d": -0.45, "Si67 2p": -0.76, "Si50 2p": -0.73, "O106 1s": -0.53, "Si87 2p": -0.76, "Mo6 3d": -0.4, "Mo38 3d": -0.42, "O117 1s": -0.62}}], "agreement_of_the_functionals_on_the_changes": {"margin": 0.1, "all methods": {"on_each_atom's_sign": {"agree": 6, "disagree": 0}, "on_each_pair's_order": {"agree": 14, "disagree": 0, "too_close_to_tell": 1}}, "r²SCAN against HSE06": {"on_each_atom's_sign": {"agree": 6, "disagree": 0}, "on_each_pair's_order": {"agree": 14, "disagree": 0, "too_close_to_tell": 1}, "mean_difference": -0.00833, "mean_absolute_difference_as_percent_of_the_mean_size": 2.3, "mean_absolute_difference_in_changes_between_atoms_as_percent_of_their_mean_size": 2.3}, "PBEsol against HSE06": {"on_each_atom's_sign": {"agree": 6, "disagree": 0}, "on_each_pair's_order": {"agree": 14, "disagree": 0, "too_close_to_tell": 1}, "mean_difference": 0.00667, "mean_absolute_difference_as_percent_of_the_mean_size": 7.4, "mean_absolute_difference_in_changes_between_atoms_as_percent_of_their_mean_size": 8.0}}, "median minutes for one hole on 32 CPUs, with each functional starting from the last one's orbitals": {"PBEsol": 1.8, "r²SCAN": 3.1, "HSE06": 11.4}, "run_times": ["single points of the ground state in VASP, in PBEsol, then r²SCAN, then HSE06, 3 runs (182 to 183 atoms): 1,815 to 3,677 s each on 32 vCPUs (AMD EPYC).", "single points with a core hole in VASP, in PBEsol, then r²SCAN, then HSE06, 16 runs (182 to 183 atoms): 780 to 1,580 s each on 32 vCPUs (AMD EPYC, Intel Xeon)."]}